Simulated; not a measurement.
{"formula": "Co5FeO12", "space_group": "C2/m", "property": "effective masses", "method": {"name": "r²SCAN+U+rVV10 without spin–orbit coupling or phonons, as the bare bands' conductivity masses, averaged over each edge's carriers at 300 K", "program": "The DFT code and BoltzTraP2 26.3.1"}, "notes": ["The layers lie in the ab plane.", "A carrier's mass is the harmonic mean over directions.", "The distance to the next band is the least at one k-point, among the states within 0.1 eV of the edge.", "A density-of-states mass is that of one band with both spins which would hold as many carriers.", "The moments are held in their order, which a real crystal may have lost at 300 K. Another order, even of nearly the same energy, can halve or double a heavy mass.", "The calculated cell is nearly 3 copies of a smaller one. That folds the bands, so the next band can be the same one, brought from another wavevector.", "These masses can depend strongly on the U, and with the same U two codes differed by a quarter in one of our tests. Real carriers in such a crystal may hop as small polarons, which are left out.", "The remaining notes are on the crystal's structure and ground state.", "In our tests on oxides, the gap in r²SCAN with a U missed measured ones by 0.5 eV on average, and was about as often too wide as too narrow.", "r²SCAN+U+rVV10 can choose the wrong magnetic order, or give one to a crystal that really has none."], "caution": "Some of these results are doubtful; see the notes after them.", "structure": {"cell": {"a": 4.864, "b": 8.424, "c": 8.847, "beta": 100.55}, "sites": [["Co", "2a", 0, 0, 0], ["Co", "4g", 0, 0.3333, 0], ["Co", "4h", 0, 0.1667, 0.5], ["Fe", "2d", 0, 0.5, 0.5], ["O", "4i", 0.1328, 0, 0.3918], ["O", "4i", 0.2979, 0, 0.8933], ["O", "8j", 0.2023, 0.1668, 0.1067], ["O", "8j", 0.1295, 0.3344, 0.3918]], "relaxed_in": "r²SCAN+U+rVV10 (U = 2.3 eV on Co and 2.5 eV on Fe)", "starting_structure": "a calculated one from the Materials Project"}, "values": {"electron_mass_mₑ": 2.6, "electron_masses_by_direction_mₑ": {"along b": 1.8, "at 8° from a": 2.0, "at 8° from the normal to the ab plane": 9.2}, "electron_mass_within_layers_mₑ": 1.9, "electron_density_of_states_mass_mₑ": 2.6, "effective_density_of_conduction_states_at_300_K_per_cm3": 1e+20, "distance_to_the_next_conduction_band_of_its_spin_eV": 0.13, "distance_to_the_conduction_bottom_of_the_other_spin_eV": 0.34, "hole_mass_mₑ": 3.1, "hole_masses_by_direction_mₑ": {"at 2° from a": 2.3, "along b": 3.1, "at 2° from the normal to the ab plane": 4.5}, "hole_mass_within_layers_mₑ": 2.6, "hole_density_of_states_mass_mₑ": 3.8, "effective_density_of_valence_states_at_300_K_per_cm3": 1.9e+20, "distance_to_the_next_valence_band_of_its_spin_eV": 0.09, "distance_to_the_valence_top_of_the_other_spin_eV": 0.11}, "ground_state": {"method": "r²SCAN+U+rVV10", "program": "dft", "energy_above_hull_meV_per_atom": 214, "magnetic_order": "ferrimagnetic", "kind_of_order_is_decided_in_this_method": false}, "notes_on_the_results": {"notes": ["The gap of these bands, 1.07 eV, is well under HSE06's, 1.98, but HSE06 can overstate the gaps of such compounds, so either may be the nearer.", "The remaining notes are on the crystal's structure and ground state.", "The magnetic order is undecided, since the lowest states are too close to rank with confidence."], "on_the_method": {"known_error": "We have no test on magnets or on bands as narrow as its holes', whose masses depend strongly on the functional and the U, and whose real carriers often hop as small polarons."}}, "run_times": {"this_property": ["r²SCAN+U+rVV10 single point with band energies, 6 runs (18 atoms, 256 k-points, spin-polarised): from 23 s (bands at 1 k-point) to 87 s (bands at 320 k-points) on 16 vCPUs (AMD EPYC), summing to 6.2 min.", "BoltzTraP2, band interpolation and Boltzmann transport (18 atoms, 12 bands, 610 irreducible k-points): 18 s on 4 vCPUs (Intel Xeon).", "Together these used 1.7 vCPU-hours."]}}